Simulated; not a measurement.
{"property": "XPS core-level shifts at a defect", "host": "monoclinic HfO₂", "formula": "HfO2", "space_group": "P2_1/c", "defect": "Si on a site of Hf next to Ti on a site of Hf", "symbol": "Si_Hf–Ti_Hf(0)", "charge": 0, "series": ["Core-level shifts of Ti in monoclinic HfO₂", "Core-level shifts of Si in monoclinic HfO₂", "Core-level shifts of the host's atoms around a guest on a site of Hf next to Ti on a site of Hf in monoclinic HfO₂"], "method": "Every value is calculated by DFT, and not measured, in the plane-wave PAW program VASP 6.6.1. The cell has 144 sites, on a lattice from r²SCAN in our DFT code, with one mean-value k-point, a cutoff of 410 eV and the PAW files Hf_sv_GW, O, Si_GW and Ti_sv. The start is the lowest state of this charge in an earlier search of many sites, shapes and spins, in r²SCAN and HSE06. Its relaxation is in the meta-GGA r²SCAN, as a closed shell. That state's bonds, charges and core levels are used to choose at most three atoms, within 5.5 Å of the defect. On that structure, r²SCAN, the screened hybrid HSE06 and the GGA PBEsol give each one's binding energy as the difference of two total energies (ΔSCF), without and with a whole core hole. Its electron leaves the cell, the valence electrons relax, and the atoms and the other core electrons are held. The hole has no spin, and there is no spin–orbit coupling. Such an energy holds a constant of the PAW file, so only its shift is given, from a reference in the same supercell. Our own code aligns each cell with the perfect one by its far atoms' core levels, and takes out the potential of a charged defect's images, as Kumagai and Oba's point charges (Phys. Rev. B 89, 195205) in the crystal's calculated static permittivity. Bader charges are from critic2, with the smooth valence density summed in the whole density's basins, so they can differ from all-electron ones. The warm-ups start from neutral atoms' density, which in a charged cell draws a harmless warning from VASP's mixer (BRMIX).", "definitions": "A positive shift is to a higher binding energy. It's that between two peaks of one sample, with one Fermi level, in the limit of few defects. A defect that moves the Fermi level also moves all the peaks together, which isn't counted. A charged defect's own potential is counted, with no screening by free carriers or by a nearby defect of the other sign. The initial-state part is from the Kohn–Sham core level in the ground state, and the screening part is the rest, which is negative where the electrons screen the hole better than at the reference. The final state is the one that an SCF with a closed shell reached, and there are no satellites, widths or intensities. Few atoms lie beside a dilute defect, so a shift doesn't show that its peak could be seen. A small v is a vacancy.", "lab_check": "This method missed its lab check, whose mark was a mean miss of 25%. On 36 shifts of a host's atom with one or two known bonds changed, r²SCAN's mean miss was 0.63 eV, or 56% of the measured shifts' mean size (59% in HSE06 and 52% in PBEsol). Of the 34 that were measured at 0.3 eV or more, it gave 33 the right sign and 1 almost no shift, but it gave the smaller shift of Si–H in silicon the wrong sign. All are lines of O, C, Si, Ge or As, so no metal's line was checked, and none was measured at a lone defect in a bulk crystal. They are of the same bond at a surface, at an interface or in a film, where its strain, screening and charge differ. Our shift was too large in 13 of the 14 where our defect was charged (mostly O–H), and too small in 15 of the 22 where it was neutral. On 6 shifts between two forms of a guest, mostly in heavily doped or implanted samples, r²SCAN's mean miss was 2.55 eV (89%), with every sign right. Most of that miss is from two shifts in SiO₂ between forms of opposite charge, which it made about 2.5 times too large.", "known_error": "In our tests in r²SCAN, a cell about twice as large moved 35 shifts at 16 charged defects by a mean 0.02 eV (1.5% of their mean size) and at most 0.08, and 12 shifts at 6 neutral ones by a mean 0.04 eV (6%) and at most 0.15, at a deep defect in silicon. A cutoff of 600 eV with harder PAW files for the light elements moved 20 shifts by a mean 0.01 eV (0.7%). Like atoms' core levels in the perfect cells differ by up to 0.04 eV, and mostly by under 0.01, so a shift of under 0.1 eV means little. Searching 61 defects again, with three times the random moves, found a lower state at 7 of their 183 stable charges (4%).", "notes": ["In our tests on a few gas molecules, the frozen core of this PAW file for Si made Si 2p shifts about 10% larger than all-electron ΔSCF's in PySCF with bonds to F or Cl, and about 20% with bonds to O."], "lines": [{"line": "Ti 2p", "atom": "Ti1", "which": "the defect's own Ti", "neighbours_in_r²SCAN": "6 O at 1.83 to 2.28 Å", "Bader_charge_in_r²SCAN_e": 2.29, "against": "the line of Ti_Hf(0) in the same crystal", "shift_eV": {"r²SCAN": -0.15, "HSE06": -0.17, "PBEsol": -0.13}, "agreement_between_methods": "The three methods agree on the sign. They span 0.04 eV, or 27% of their mean size.", "parts_in_r²SCAN_eV": {"initial_state": -0.23, "screening": 0.08}, "alignment_and_images_included_in_r²SCAN_eV": -0.05, "reference_sites_in_r²SCAN": [{"neighbours": "7 O at 1.89 to 2.31 Å", "Bader_charge_e": 2.32}]}, {"line": "Si 2p", "atom": "Si2", "which": "the defect's own Si", "neighbours_in_r²SCAN": "4 O at 1.65 to 1.72 Å", "Bader_charge_in_r²SCAN_e": 3.16, "against": "the line of Si_Hf(0) in the same crystal", "shift_eV": {"r²SCAN": -0.09, "HSE06": -0.09, "PBEsol": -0.09}, "agreement_between_methods": "The three methods agree that it's within 0.1 eV of zero. They span 0.00 eV.", "parts_in_r²SCAN_eV": {"initial_state": -0.1, "screening": 0.01}, "alignment_and_images_included_in_r²SCAN_eV": -0.04, "reference_sites_in_r²SCAN": [{"neighbours": "4 O at 1.64 to 1.73 Å", "Bader_charge_e": 3.15}]}, {"line": "O 1s", "atom": "O5", "which": "the O whose bonds the defect changes most, or one of several such, which is on or near a site of its own, 1.7 Å from the nearest part of the defect", "neighbours_in_r²SCAN": "1 Si at 1.69 Å and 2 Hf at 2.31 to 2.37 Å", "Bader_charge_in_r²SCAN_e": -1.5, "against": "the line of O on the same kind of site in the perfect crystal", "shift_eV": {"r²SCAN": 0.21, "HSE06": 0.17, "PBEsol": 0.15}, "shift_from_the_mean_line_of_all_its_sites_eV": {"r²SCAN": 0.46, "HSE06": 0.43, "PBEsol": 0.39}, "agreement_between_methods": "The three methods agree on the sign. They span 0.06 eV, or 34% of their mean size.", "parts_in_r²SCAN_eV": {"initial_state": 0.04, "screening": 0.17}, "alignment_and_images_included_in_r²SCAN_eV": -0.1, "reference_sites_in_r²SCAN": [{"is_this_atom's": true, "share": 0.5, "neighbours": "4 Hf at 2.14 to 2.25 Å", "Bader_charge_e": -1.35, "shift_from_the_mean_eV": 0.24}, {"share": 0.5, "neighbours": "3 Hf at 2.04 to 2.14 Å", "Bader_charge_e": -1.29, "shift_from_the_mean_eV": -0.24}]}], "structure_in_r²SCAN": {"shape": "One Ti lies on a 7-fold site of Hf, with 6 O at 1.83 to 2.28 Å. One Si lies 0.50 Å from a 7-fold site of Hf, with 4 O at 1.65 to 1.72 Å. Those two atoms are 4.04 Å apart.", "largest_force_eV_per_Å": 0.03, "triplet_above_the_closed_shell_at_this_structure_and_k_point_eV": 3.94, "nearest_and_most_shifted_atoms": {"columns": "atom, x, y and z (Å from the defect's middle), Bader charge (e), and initial-state shift (eV; Hf 4f, O 1s, Si 2p and Ti 2p) from its own site in the perfect crystal, or for one of the defect's own atoms from its reference", "rows": ["Ti1 0.044 -1.536 -1.312 +2.29 -0.23", "Si2 -0.043 1.536 1.312 +3.16 -0.10", "O3 1.227 0.513 1.561 -1.47 +0.60", "O4 0.560 2.901 0.574 -1.50 +0.55", "O5 -1.100 0.653 0.339 -1.50 +0.04", "O6 0.086 2.116 2.932 -1.46 +0.59", "O7 1.066 -2.893 -2.003 -1.20 +0.64", "O8 1.568 -0.394 -1.025 -1.24 +0.26", "O9 0.664 -2.083 0.530 -1.25 +0.25", "O10 -0.747 -0.047 -2.492 -1.33 -0.02", "O11 -1.566 -2.401 -0.352 -1.33 +0.08", "O12 -1.220 -2.523 -2.930 -1.32 -0.03", "O13 -1.744 -0.073 2.683 -1.29 -0.53", "O14 -2.280 2.808 2.401 -1.32 -0.70", "O15 -1.848 2.913 -0.516 -1.29 -0.75", "Hf16 1.940 1.142 3.533 +2.65 +0.30", "Hf17 -2.736 4.160 0.912 +2.65 -0.36"]}, "references": {"Si_Hf(0)": "One Si lies 0.52 Å from a 7-fold site of Hf, with 4 O at 1.64 to 1.73 Å.", "Ti_Hf(0)": "One Ti lies on a 7-fold site of Hf, with 7 O at 1.89 to 2.31 Å."}, "primitive_cell_Å": ["5.1136 0.0000 -0.0068", "0.0000 5.1816 0.0000", "-0.8647 0.0000 5.2237"], "supercell_matrix": [[-1, 2, -1], [1, 2, 1], [2, -1, -1]], "nearest_image_Å": 12.4}, "run_times": ["r²SCAN relaxation in VASP, with core levels and a triplet's single point, 3 runs (144 atoms): 533 to 1,230 s each on 16 vCPUs (AMD EPYC, Intel Xeon).", "r²SCAN relaxation of the perfect cell in VASP, with core levels and Bader charges (144 atoms): 341 s on 16 vCPUs (AMD EPYC).", "r²SCAN single point in VASP, and its Bader charges in critic2, 4 runs (144 atoms): 196 to 400 s each on 16 vCPUs (AMD EPYC, Intel Xeon).", "r²SCAN single points without a core hole and with each, in VASP, from a semilocal warm-up, 4 runs (144 atoms): 379 to 1,736 s each on 16 vCPUs (AMD EPYC, Intel Xeon).", "HSE06 single point without a core hole, in VASP, from a semilocal warm-up, 4 runs (144 atoms): 1,096 to 2,164 s each on 16 vCPUs (AMD EPYC, Intel Xeon).", "HSE06 single point with a core hole, in VASP, from a semilocal warm-up, 7 runs (144 atoms): 1,254 to 14,655 s each on 16 vCPUs (AMD EPYC, Intel Xeon).", "PBEsol single points without a core hole and with each, in VASP, from a semilocal warm-up, 4 runs (144 atoms): 199 to 965 s each on 16 vCPUs (AMD EPYC).", "PBEsol single point without a core hole, in VASP, from a semilocal warm-up (144 atoms): 222 s on 16 vCPUs (AMD EPYC)."]}